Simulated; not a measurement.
{"formula": "YScO3", "space_group": "Ibca", "property": "point defect", "of": {"defect": "Y vacancy", "site": ["Y", "8d", 0.25, 0.0322, 0]}, "method": {"name": "r²SCAN supercell at one k-point, searched from several starting structures in PBEsol, corrected for its size, and set against HSE06's band edges, with the energies of the states that are stable or nearly so from a larger supercell of 160 atoms", "program": "VASP 6.6.1, with our DFT code for the band edges and the permittivity, and pydefect 0.10.1 for the correction", "known_error": "This sort of defect wasn't checked systematically, but donors' levels deeper than 0.1 eV were 0.4 eV from measured ones on average, and anion vacancies' 0.6 eV, and localised holes were up to 0.8 eV too deep; formation energies were 0.5 eV off for Schottky and Frenkel pairs, nearly all in halides, and a like calculation of neutral oxygen vacancies was 0.8 eV off; those tests had no larger supercell."}, "notes": ["At a charge of −1 or above, the vacancy's holes can bond the anions around it in many ways. So further starting structures brought those anions together, or moved one towards the empty site. The most promising new structures, if any, were also relaxed in r²SCAN, and count where it finds them clearly lower. A still lower one isn't ruled out.", "The remaining notes are on the crystal's structure and ground state.", "The gap in r²SCAN is typically 20 to 30% too narrow, by our tests."], "caution": "Some of these results are doubtful; see the notes after them.", "structure": {"cell": {"a": 10.187, "b": 10.213, "c": 10.293}, "sites": [["Y", "8d", 0.25, 0.0322, 0], ["Y", "8e", 0, 0.25, 0.0361], ["Sc", "8b", 0.25, 0.25, 0.25], ["Sc", "8c", 0.4626, 0, 0.25], ["O", "16f", 0.1098, 0.1505, 0.8744], ["O", "16f", 0.1163, 0.1082, 0.1616], ["O", "16f", 0.1577, 0.1224, 0.6182]], "relaxed_in": "r²SCAN", "starting_structure": "an ordered model of a disordered alloy, made by putting other elements into a structure from the Materials Project or the Crystallography Open Database and relaxing it with the learned potential PET-OMat"}, "values": {"host_band_gap_eV": 5.62, "stable_charges": [2, 1, 0, -2, -3], "further_charges_may_be_stable": true, "transition_levels": [{"charges": "+2/+1", "above_valence_band_eV": 0.96, "below_conduction_band_eV": 4.66}, {"charges": "+1/0", "above_valence_band_eV": 1.0, "below_conduction_band_eV": 4.62}, {"charges": "0/-2", "above_valence_band_eV": 1.69, "below_conduction_band_eV": 3.93}, {"charges": "-2/-3", "above_valence_band_eV": 1.96, "below_conduction_band_eV": 3.66, "kind": "hole localised at the defect"}], "formation_energy_with_fermi_level_at_valence_band_top_eV": {"+2": 3.27, "+1": 4.23, "0": 5.23, "-1": 6.92, "-2": 8.6, "-3": 10.56}, "formation_energy_with_fermi_level_in_mid_gap_eV": 2.13, "growth_for_these_energies": {"favours_the_defect": "most", "chemical_potentials_from_elements_at_0_K_eV": {"Y": -8.04}, "in_equilibrium_with": ["the phases into which the crystal would decompose, in its place", "O₂ gas at 1000 K and 1 bar", "solid Sc₂O₃ from the Materials Project", "solid Y₃ScO₆ (structure by analogy)"]}, "opposite_growth": {"chemical_potentials_from_elements_at_0_K_eV": {"Y": -0.05}, "in_equilibrium_with": ["the phases into which the crystal would decompose, in its place", "elemental Sc", "solid Sc₂O₃ from the Materials Project", "solid Y₃ScO₆ (structure by analogy)"], "adds_to_formation_energy_eV": 7.99}, "unpaired_electrons": {"+2": 1, "+1": 0, "0": 1, "-2": 1, "-3": 0}, "capture_of_a_carrier": {"charge_before": -2, "captures": "electron", "zero_phonon_line_eV": 3.66, "relaxation_energy_eV": 1.2, "mean_phonon_energy_meV": 53, "huang_rhys_factor": 22.9, "classical_barrier_to_nonradiative_capture_eV": 1.25, "emission_peak_if_radiative_eV": 2.45, "emission_width_at_300_K_eV": 0.68}}, "ground_state": {"method": "r²SCAN", "program": "our DFT code", "energy_above_hull_meV_per_atom": 38, "magnetic_order": "none"}, "notes_on_the_results": {"notes": ["Charges from +3 to −3 were calculated, in a supercell of 80 atoms whose images lie 10.2 Å apart. There, at one mean-value k-point, away from Γ, VASP relaxed 115 defect structures with PBEsol, and then, with r²SCAN, the best at each charge that the defect held. A relaxation stops, often at its first step in the second functional, once it is predicted to gain under 4 meV more in the first or 8 meV in the second, and that gain is counted. One that runs out of steps may have up to 50 meV left. The size correction (after Kumagai and Oba) uses a static permittivity of 14.6 to 17.7 by axis. Each of two sites of Y had its own search through the charges. The numbers here are for the site Y1, on which the defect costs least in r²SCAN, to within 0.1 eV, in mid-gap.", "Aligned by the mean electrostatic potential, HSE06's valence-band top lies 0.72 eV below r²SCAN's, and its conduction-band bottom 0.36 eV above r²SCAN's, whose gap is 4.54 eV with the supercell's settings. Unless it is said below, a deep level stays put while those edges move, so its depth changes by that edge's shift.", "With r²SCAN, VASP also relaxed the states that are stable or nearly so in a larger supercell, of 160 atoms whose images lie 14.4 Å apart, and corrected them likewise. That changed their energies by +0.10 eV at +2, +0.03 eV at +1, +0.05 eV at 0, −0.01 eV at −1, +0.01 eV at −2 with the hole trapped and +0.12 eV at −3. The results include those changes, while the structures, the relaxation that follows a capture and any other state's energy are the first cell's. Counting from the valence-band top, the first cell alone gave (+2/0) at 1.00 eV; (0/−2) at 1.70 eV; (−2/−3) at 1.86 eV. A still larger cell might move (−2/−3) and the formation energy by up to as much again, either way.", "The level (0/−2) takes more than one electron at once, but there the charge −1 lies 0.01 eV higher, so near that a negative U isn't shown. At the level (−2/−3) the hole is localised on a single O (one with 2 Sc and 1 Y neighbours). Its energy is taken from the orbital that it empties, in the distorted cell with that orbital filled, since r²SCAN would spread it out, and moves with the valence-band top from r²SCAN to HSE06.", "At a charge of −3, its 6 nearest O (at first 2.20 to 2.29 Å away) move by 0.1 to 0.3 Å outwards. At a charge of 0, with one unpaired electron and 86% of the atoms' spin on two O, its 6 nearest O (at first 2.20 to 2.29 Å away) move by up to 0.3 Å outwards and 0.3 Å inwards, and two O have formed a bond of 1.36 Å. At a charge of +1, one O atom nearby moves 2.4 Å, into the empty site, and then has 2 O at 1.47 Å. At a charge of +2, with one unpaired electron and 56% of the atoms' spin on two O, one O atom nearby moves 2.7 Å, into the empty site, and then has 2 O at 1.42 Å. At a charge of −2 the defect has the localised hole. 76% of its orbital is on one O. The O's 2 bonds to Sc, of 2.05 Å, lengthen by between 0.14 and 0.21 Å, and its bond to Y, of 2.17 Å, lengthens by 0.10 Å.", "These energies put the crystal 38 meV per atom above its competing phases of other formulas, so it is taken as level with them, which narrows the chemical potentials' range or fixes them.", "At a charge of −2 the defect can capture an electron from the conduction-band bottom, which frees 3.66 eV. The atoms then move, by 2.1 amu^½ Å in mass-weighted distance, and give 1.20 eV to phonons, so the emission peaks at 2.45 eV. Of that relaxation, 0.38 eV is the correction for the cell's size, mostly for the ions' polarisation beyond it. The motion and its forces are only those within the cell. By the forces that set off that motion, the phonons' mean energy is 53 meV, and so the Huang–Rhys factor is 23. That makes the band 0.59 eV wide at half its height in the cold, and 0.68 eV at 300 K. The two states' parabolas cross 1.3 eV up, which is the classical barrier to capture without light. Any error in HSE06's gap passes into these energies. Stiff modes rule the phonons' mean energy, so the Huang–Rhys factor is a lower bound. The electron is taken from its band's edge, though by this method it first traps itself in this crystal, by 0.47 eV, which would lower the zero-phonon line by as much. In our tests in GaN, this method's emission peaks were 0.15 to 0.9 eV too low.", "The levels on the other site are only for information, and are from r²SCAN's energies in the first supercell, counted from HSE06's valence-band top. On Y2 it costs 0.10 eV more in mid-gap, and has (+3/+1) unsettled at 0.68 eV; (+1/−2) unsettled at 1.30 eV; (−2/−3) at 1.99 eV. Another site is within 0.1 eV of the cheapest somewhere in the gap, and its donor, acceptor and deepest levels may differ from the reported site's by over 0.25 eV, so the real crystal may have both sites' levels. So a lower state on another site may have been missed.", "These further numbers aren't settled. A state at a charge of +3 isn't counted, since this method can't put a further, loosely held hole on the same footing as the trapped first one. If it is counted, then by r²SCAN's own states, at +3, +2, +1, 0, −1, −2 and −3, without the trapped one, (+3/+2) lies 0.29 eV above the valence-band top.", "With the Fermi level at the conduction-band bottom, Sc on Y's site and a distant vacancy of Sc together cost 1.3 eV less, so there this vacancy may turn into such a pair. By this method a hole also traps itself in the perfect crystal, by 0.61 eV, so no more than the rest of its depth binds it to the defect.", "O₂ is taken as no richer than at 1000 K and 1 bar, and all else is at 0 K. With the Fermi level less than 2.10 eV below the conduction-band bottom its energy is below zero, so it would form until it had pushed the Fermi level back.", "The size correction reaches 1.5 eV in the first supercell, so the energy at a charge of −3 is less sure. The charge +1 is stable by only 0.02 eV, which is within this method's error, so it may not be stable at all. Only the nearest neighbours are listed, so longer bonds may be left out. An element's sites are numbered in the order in which the structure lists them. HSE06 often makes so wide a gap too narrow, by a few tenths of an eV or, in the widest, by over 2 eV, so levels may lie further from one edge or both than is given, and one just inside the true gap may be missed. The edges' error also passes into the formation energies of charged states, and of those with a shallow or localised carrier.", "The remaining notes are on the crystal's structure and ground state.", "Another structure of this formula, one from the Materials Project in space group Pnma, lies 23 meV per atom below the crystal."]}, "run_times": {"this_property": ["Our DFT code, r²SCAN single point (40 atoms, 3×3×3 k-mesh): 17 s on 4 vCPUs (AMD EPYC).", "Our DFT code, HSE06 single point with band energies (40 atoms, 16 k-points, bands at 5 k-points): 5.4 min on 16 vCPUs (Intel Xeon).", "Our DFT code, r²SCAN single point with band energies (40 atoms, 32 k-points, bands at 4 k-points): 28 s on 4 vCPUs (Intel Xeon 6975P-C).", "Our DFT code, r²SCAN DFPT Γ-point phonons, permittivity and Born charges with their ground state (40 atoms, 3×3×3 k-mesh, further k-points of its own for the field's response): 7 s on one H100 GPU.", "pydefect, finite-size charge corrections, 149 runs: 1 to 6 s each on 4 vCPUs, summing to 6.7 min.", "Its runs, timed or not, include those on the perfect crystal, and any on an element, but not those behind its hull of competing phases."]}}